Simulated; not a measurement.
{"material": "Im-3m K(110) on Ccce AuSn₄(001)", "family": "joints between two conductors", "design": {"substrate": "AuSn4", "film": "K", "fit": 1}, "method": "One abrupt interface between two stoichiometric slabs in vacuum, at 0 K, with the film strained to the substrate. Indices are on the axes of each space group's standard setting. Each crystal was relaxed beforehand in r²SCAN+rVV10 in VASP. The learned potential PET-MAD ranked its faces and endings, and with D3 chose the arrangement, and but for magnetic metals and some other magnets set the film's thinning and inner displacements and each slab's far face, which DFT holds as they are. r²SCAN+rVV10 in our DFT code (PAW, 480 eV, dipole correction) relaxed up to 6 Å on each side of the interface, and the same atoms of each slab alone, for up to three pairs of endings. The values are those of the pair with the highest work of separation less the cost of its two cuts, which is the potential's less what the bare slabs gain in DFT.", "check_against_measurements": {"summary": "The works were compared with published values for 30 pairs. The 6 pairs of solid elements, whose values rest on estimated surface energies, were 0.27 J/m² off (root mean square), but the 24 of a metal on a carbide, nitride or boride, mostly measured as liquid drops and then raised by 28% (the median by which the solid metals' calculated surface energies exceed their liquids' measured surface tensions), were 1.3 J/m² too high on average, and their differences hardly beat predicting none (1.15 against 1.26 J/m²). The work functions of 41 faces, nearly all of elements, were 0.31 eV off, and 0.11 eV too low on average. Works between other compounds, and the distance, are unchecked. About a fifth of the library was added after this comparison: most of its magnets, ordered alloys and semimetals, every crystal of over 24 atoms, and those with Pr, Nd or a noble gas.", "properties": {"work of separation": {"bar": "missed, with an error in a change of 1.18 J/m², against a bar of 0.45 and 1.44 for predicting no change", "least_change_taken_as_resolved": "1.45 J/m²"}, "contact potential": {"bar": "missed, with an error in a change of 0.41 eV, against a bar of 0.30 and 0.82 for predicting no change", "least_change_taken_as_resolved": "0.45 eV"}}}, "warnings": ["Nothing tests how far the two crystals would react in time, or whether this interface could be grown. Other faces, endings or oxygen contents can give very different values."], "caution": "Some of these results are doubtful; see the notes after them.", "substrate": {"formula": "AuSn4", "space_group": "Ccce", "lattice_lengths_A": [6.533, 11.803, 6.516], "face": "(001)", "cells_in_the_ending": 1, "outer_planes_before_relaxing": "Sn₂, Au at 1.1 Å, Sn₂ at 2.2 Å", "on_the_relaxed_bare_face": "each element's outermost atom lies at a depth of 0.0 Å for Sn and 1.3 Å for Au", "bare_work_function_eV": 4.28}, "film": {"formula": "K", "space_group": "Im-3m", "lattice_lengths_A": [5.304, 5.304, 5.304], "face": "(110)", "cells_in_the_ending": 1, "outer_planes_before_relaxing": "K, K at 3.8 Å", "note": "The lattice lengths are the unstrained crystal's, and the bare levels the strained film's.", "bare_work_function_eV": 2.46}, "fit": "8 cells of K(110) on 4 of AuSn₄(001), with [3-3-1] along [310], in 154.2 Å² and 112 atoms; the film is strained by −0.9% and −2.2% in the plane and +0.9% along its normal", "values": {"work_of_separation_J_per_m2": 0.98, "shortest_distance_across_A": 3.34, "contact_potential_eV": -1.83}, "standard_errors": {}, "definitions": {"work_of_separation_J_per_m2": "The energy to part the interface into two relaxed slabs, with the film still strained.", "shortest_distance_across_A": "The shortest distance between an atom of the substrate and one of the film.", "contact_potential_eV": "The film's work function less the substrate's, on the bare faces that join."}, "search": ["the learned potential PET-MAD, with D3's dispersion, relaxed 32 placings, and has a work of separation of 0.96 J/m² for this one", "AuSn₄ ends, before relaxing and in one cell of its face, in Sn₂, Au at 1.1 Å, Sn₂ at 2.2 Å"], "other_endings": [], "bonding": "shortest distance across 3.34 Å (K–Sn, the film's atom first); contacts within 1.17 times their covalent radii and 0.7 Å of both atoms' shortest: K–Sn 21.4 per nm² at 3.34–3.98 Å, K–Au 4.5 per nm² at 3.35–3.73 Å", "structure": {"cell_A": [[9.799, 5.901, 0.0], [-6.533, 11.803, 0.0], [0.0, 0.0, 38.4]], "symbols": "Sn Sn Au Sn Sn Sn Sn Au Sn Sn Sn Sn Au Sn Sn Sn Sn Au Sn Sn Sn Sn Au Sn Sn Sn Sn Au Sn Sn Sn Sn Au Sn Sn Sn Sn Au Sn Sn Sn Sn Au Sn Sn Sn Sn Au Sn Sn Sn Sn Au Sn Sn Sn Sn Au Sn Sn Sn Sn Au Sn Sn Sn Sn Au Sn Sn Sn Sn Au Sn Sn Sn Sn Au Sn Sn K K K K K K K K K K K K K K K K K K K K K K K K K K K K K K K K", "substrate_atoms": 80, "positions_from_the_learned_potential_A": [[2.02, 7.29, 6.63], [1.27, 10.41, 6.64], [0.0, 5.91, 7.85], [-2.24, 7.46, 8.55], [5.52, 10.26, 8.55], [1.18, 7.48, 9.81], [2.09, 10.23, 9.81], [-3.27, 5.9, 10.83], [-1.07, 7.45, 11.9], [4.33, 10.26, 11.9], [2.2, 7.45, 12.99], [1.07, 10.26, 12.99], [0.05, 5.88, 14.13], [-2.07, 7.47, 15.08], [5.43, 10.24, 15.1], [0.97, 7.38, 16.5], [2.27, 10.18, 16.23], [-3.3, 6.01, 17.08], [-1.36, 7.42, 18.43], [4.34, 10.87, 18.45], [5.28, 13.19, 6.63], [-5.27, 10.41, 6.64], [3.27, 11.81, 7.85], [1.02, 13.36, 8.55], [-1.02, 10.26, 8.55], [4.44, 13.38, 9.81], [-4.44, 10.23, 9.81], [-0.0, 11.8, 10.83], [2.2, 13.35, 11.9], [-2.2, 10.26, 11.9], [5.46, 13.35, 12.99], [-5.46, 10.26, 12.99], [3.26, 11.79, 14.05], [1.13, 13.39, 15.07], [-1.13, 10.22, 15.06], [4.19, 13.33, 16.23], [-4.25, 10.21, 16.14], [0.02, 11.79, 17.02], [1.99, 13.15, 18.37], [-2.02, 10.36, 18.2], [-1.25, 13.19, 6.63], [4.53, 4.51, 6.64], [-3.26, 11.81, 7.85], [1.02, 1.56, 8.55], [2.25, 16.16, 8.55], [-2.09, 13.38, 9.81], [5.36, 4.33, 9.81], [-0.0, 0.0, 10.83], [2.2, 1.55, 11.9], [1.07, 16.16, 11.9], [-1.07, 13.35, 12.99], [4.33, 4.36, 12.99], [-3.27, 11.82, 14.03], [1.09, 1.54, 15.15], [2.07, 16.14, 15.08], [-2.19, 13.43, 16.15], [5.55, 4.43, 16.59], [3.29, 17.54, 17.14], [-4.28, 12.86, 18.23], [1.35, 16.12, 18.53], [8.55, 7.29, 6.63], [-2.0, 4.51, 6.64], [6.54, 5.91, 7.85], [4.29, 7.46, 8.55], [2.25, 4.35, 8.55], [7.71, 7.48, 9.81], [-1.17, 4.33, 9.81], [3.27, 5.9, 10.83], [5.46, 7.45, 11.9], [1.07, 4.36, 11.9], [8.73, 7.45, 12.99], [-2.2, 4.36, 12.99], [6.49, 5.94, 14.19], [4.34, 7.47, 15.17], [2.17, 4.3, 15.17], [7.52, 7.36, 16.55], [-1.08, 4.29, 16.27], [3.2, 5.84, 17.34], [4.92, 7.87, 18.15], [1.32, 3.93, 18.15], [-1.06, 6.59, 31.77], [0.78, 4.74, 27.99], [-1.27, 6.05, 24.42], [1.41, 6.33, 20.44], [-0.24, 11.01, 31.77], [1.59, 9.17, 27.99], [0.17, 11.32, 24.42], [1.25, 9.85, 19.51], [3.43, 7.33, 31.77], [5.27, 5.48, 27.99], [3.15, 7.62, 24.24], [5.16, 5.48, 20.45], [4.25, 11.75, 31.77], [6.08, 9.91, 27.99], [4.4, 11.38, 22.09], [-2.23, 4.11, 19.64], [-4.73, 10.28, 31.77], [-2.9, 8.43, 27.99], [-4.92, 10.18, 24.46], [-2.02, 9.08, 21.58], [2.61, 2.9, 31.77], [-2.08, 12.86, 27.99], [2.93, 2.9, 23.97], [-1.32, 13.58, 19.6], [0.57, 15.44, 31.77], [2.41, 13.6, 27.99], [1.59, 14.78, 22.08], [4.83, 14.85, 19.24], [7.92, 8.06, 31.77], [-0.04, 0.32, 27.99], [7.61, 7.57, 24.29], [-0.25, 1.02, 20.42]], "relaxed_positions_A": [[2.02, 7.29, 6.63], [1.27, 10.41, 6.64], [0.0, 5.91, 7.85], [-2.24, 7.46, 8.55], [5.52, 10.26, 8.55], [1.18, 7.48, 9.81], [2.09, 10.23, 9.81], [-3.27, 5.9, 10.83], [-1.07, 7.45, 11.9], [4.33, 10.26, 11.9], [2.2, 7.45, 12.99], [1.07, 10.26, 12.99], [0.05, 5.89, 14.12], [-2.09, 7.47, 15.05], [5.44, 10.24, 15.1], [0.92, 7.33, 16.54], [2.26, 10.16, 16.21], [-3.3, 6.01, 17.08], [-1.43, 7.43, 18.47], [4.31, 10.92, 18.42], [5.28, 13.19, 6.63], [-5.27, 10.41, 6.64], [3.27, 11.81, 7.85], [1.02, 13.36, 8.55], [-1.02, 10.26, 8.55], [4.44, 13.38, 9.81], [-4.44, 10.23, 9.81], [-0.0, 11.8, 10.83], [2.2, 13.35, 11.9], [-2.2, 10.26, 11.9], [5.46, 13.35, 12.99], [-5.46, 10.26, 12.99], [3.27, 11.78, 14.04], [1.14, 13.39, 15.05], [-1.14, 10.23, 15.03], [4.2, 13.35, 16.2], [-4.23, 10.21, 16.13], [0.02, 11.8, 17.01], [2.01, 13.12, 18.36], [-2.02, 10.42, 18.21], [-1.25, 13.19, 6.63], [4.53, 4.51, 6.64], [-3.26, 11.81, 7.85], [1.02, 1.56, 8.55], [2.25, 16.16, 8.55], [-2.09, 13.38, 9.81], [5.36, 4.33, 9.81], [-0.0, 0.0, 10.83], [2.2, 1.55, 11.9], [1.07, 16.16, 11.9], [-1.07, 13.35, 12.99], [4.33, 4.36, 12.99], [-3.28, 11.83, 14.02], [1.07, 1.53, 15.15], [2.09, 16.15, 15.06], [-2.19, 13.45, 16.15], [5.58, 4.46, 16.59], [3.28, 17.53, 17.16], [-4.25, 12.73, 18.24], [1.38, 16.11, 18.55], [8.55, 7.29, 6.63], [-2.0, 4.51, 6.64], [6.54, 5.91, 7.85], [4.29, 7.46, 8.55], [2.25, 4.35, 8.55], [7.71, 7.48, 9.81], [-1.17, 4.33, 9.81], [3.27, 5.9, 10.83], [5.46, 7.45, 11.9], [1.07, 4.36, 11.9], [8.73, 7.45, 12.99], [-2.2, 4.36, 12.99], [6.49, 5.93, 14.17], [4.32, 7.46, 15.13], [2.18, 4.3, 15.12], [7.53, 7.36, 16.51], [-1.08, 4.31, 16.27], [3.2, 5.85, 17.3], [4.88, 7.9, 18.11], [1.39, 3.89, 18.1], [-1.06, 6.56, 31.8], [0.77, 4.71, 28.02], [-1.25, 6.05, 24.39], [1.39, 6.33, 20.44], [-0.25, 10.98, 31.8], [1.59, 9.14, 28.02], [0.14, 11.32, 24.45], [1.25, 9.85, 19.53], [3.43, 7.29, 31.8], [5.27, 5.45, 28.02], [3.15, 7.61, 24.3], [5.14, 5.5, 20.44], [4.25, 11.72, 31.8], [6.08, 9.88, 28.02], [4.4, 11.36, 22.12], [-2.25, 4.09, 19.62], [-4.74, 10.24, 31.8], [-2.9, 8.4, 28.02], [-4.89, 10.17, 24.5], [-2.03, 9.15, 21.6], [2.61, 2.87, 31.8], [-2.08, 12.83, 28.02], [2.88, 2.89, 23.94], [-1.3, 13.59, 19.63], [0.57, 15.41, 31.8], [2.41, 13.56, 28.02], [1.6, 14.79, 22.08], [4.82, 14.85, 19.25], [7.92, 8.03, 31.8], [-0.04, 0.29, 28.02], [7.63, 7.49, 24.31], [-0.22, 1.02, 20.46]], "largest_force_eV_per_A": 0.049}, "notes_on_the_results": {"warnings": ["The joined cell has rearranged, moving an atom of K in K by 3.0 Å, and another search could end elsewhere.", "In the joined cell, through much of the slab of K, some distances between neighbours have changed by about 0.3 Å beyond any strain, so it may no longer have the structure that is named."]}, "run_times": ["structure search with the learned potential PET-MAD and D3 (112 atoms): 124 s on 16 vCPUs (AMD EPYC).", "r²SCAN+rVV10 relaxation of a slab in our DFT code, 2 runs (32 to 112 atoms): 73 to 2,625 s each on 16 vCPUs (Intel Xeon).", "r²SCAN+rVV10 single point of a slab in our DFT code (112 atoms): 1,192 s on 60 vCPUs (Intel Xeon).", "r²SCAN+rVV10 relaxation of a slab in our DFT code (80 atoms): 247 s on 16 vCPUs (Intel Xeon).", "r²SCAN+rVV10 single point of a slab in our DFT code (80 atoms): 229 s on 16 vCPUs (Intel Xeon).", "r²SCAN+rVV10 single point of a slab in our DFT code (32 atoms): 319 s on 16 vCPUs (Intel Xeon)."]}